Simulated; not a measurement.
{"formula": "Ti4Ni2Pt3", "space_group": "C2/m", "property": "orbital make-up of the electronic states", "method": {"name": "r²SCAN, with Löwdin's projections of the states", "program": "our DFT code", "known_error": "In our tests on 61 crystals, our DFT code and VASP agreed within 0.05 eV on a centre and 1 point on a share nine times in ten, but another choice of orbitals often changes a share by 10 to 60% of itself, and typically moves a centre by 0.1 eV, or by 0.3 for an early metal's d and 0.7 for a metal's p."}, "notes": ["Our DFT code projects the states on free atoms' orbitals, made orthogonal by Löwdin's method, and our own script averages over energy, so counts and shares are approximate.", "A shell's centre is the mean energy of the middle 80% of its filled states, over all its element's atoms, and its marks are the means around their 10% and 90% points. Its count includes its share of the bonds, so a formally empty shell has one too.", "Energies are from the Fermi level, and states are counted down to −12 eV, or −17 for Ti 3d. A shell may have gaps between its marks, so its centre is a mean and needn't be a level. Weight in a distant band can pull a mark far out, and the centre too.", "Densities of states are of both spins, and are converged to about 5%, except beside narrow peaks and in dips. Those at the Fermi level are averaged over about 0.1 eV, so beside a steep edge they take in its tail.", "The rest of the states lies in shells that aren't named, such as most elements' outer s, or in no orbital, as between the atoms. Most metals' empty p shells aren't projected on, so their neighbours' counts and shares take in part of that weight.", "These states are calculated without spin–orbit coupling, which would split Pt 5d.", "The remaining notes are on the crystal's structure and ground state.", "r²SCAN can give a metal moments that are too large, or that the real one lacks, and can choose the wrong order."], "caution": "The crystal's structure or ground state is in some doubt; see the notes after the results.", "values": {"filled_shells": {"Ti 3d": {"electrons_per_atom": 2.9, "centre_eV": -2.24, "lower_mark_eV": -5.2, "upper_mark_eV": -0.3}, "Ni 3d": {"electrons_per_atom": 8.8, "centre_eV": -2.03, "lower_mark_eV": -3.6, "upper_mark_eV": -1.1}, "Pt 5d": {"electrons_per_atom": 8.9, "centre_eV": -4.21, "lower_mark_eV": -5.6, "upper_mark_eV": -2.1}}, "states_at_the_fermi_level_per_eV_per_atom": 0.79, "mean_states_per_eV_per_atom_in_ranges_from_the_fermi_level": {"−1.5 to 0 eV": 0.8, "−0.3 to 0 eV": 0.72, "0 to 0.3 eV": 0.89, "0 to 1.5 eV": 0.97}, "shares_at_the_fermi_level_percent": {"Ti 3d": 60, "Ni 3d": 15, "Pt 5d": 11, "the rest": 14}, "states_at_the_fermi_level_per_eV_per_atom_of_its_element": {"Ti 3d": 1.08, "Ni 3d": 0.53, "Pt 5d": 0.27}}, "structure": {"cell": {"a": 8.627, "b": 3.806, "c": 8.219, "beta": 105.27}, "sites": [["Ti", "4i", 0.0218, 0, 0.3351], ["Ti", "4i", 0.3307, 0, 0.1096], ["Ni", "4i", 0.3347, 0, 0.7838], ["Pt", "2a", 0, 0, 0], ["Pt", "4i", 0.3358, 0, 0.4315]], "relaxed_in": "r²SCAN", "starting_structure": "a calculated one from the Alexandria database"}, "ground_state": {"method": "r²SCAN", "program": "our DFT code", "energy_above_hull_meV_per_atom": 91, "magnetic_order": "antiferromagnetic", "kind_of_order_is_decided_in_this_method": false}, "notes_on_the_results": {"notes": ["Within 1.5 eV of the Fermi level the density of states, per eV and atom and averaged over about 0.1 eV, is highest (1.24) at the lower end of that range. Within 1.5 eV of the Fermi level it is lowest (0.69) at −0.15 eV.", "The remaining notes are on the crystal's structure and ground state.", "The magnetic order is undecided, since the lowest states are too close to rank with confidence."]}, "run_times": {"this_property": ["Our DFT code, r²SCAN single point with density of states (18 atoms, 225 k-points, 1,224-point k-mesh for the density of states, spin-polarised): 2.4 min on 16 vCPUs (AMD EPYC)."]}}